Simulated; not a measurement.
{"formula": "WO2F2", "space_group": "Cmcm", "property": "effective masses", "method": {"name": "r²SCAN+rVV10 without spin–orbit coupling or phonons, as the bare bands' conductivity masses, averaged over each edge's carriers at 300 K", "program": "The DFT code and BoltzTraP2 26.3.1", "known_error": "In our tests against HSE06 with spin–orbit coupling, r²SCAN's mean masses were 8% off for the electrons of 12 semiconductors and 13% off for the holes of nine, which were mostly too light."}, "notes": ["The layers lie in the ab plane.", "A carrier's mass is the harmonic mean over directions.", "The distance to the next band is the least at one k-point, among the states within 0.1 eV of the edge.", "Spin–orbit coupling on its heavy atoms can change the masses markedly.", "Values are capped at 50 mₑ. A heavier mass is only rough, and the interpolation's noise can make it far too light.", "Coordinates of k are in the reciprocal axes of the conventional cell.", "The remaining notes are on the crystal's structure and ground state.", "In a wide-gap oxide of Ti, V, Nb, Ta, Mo or W, the gap in r²SCAN+rVV10 is typically 0 to 15% below the measured edge of absorption, by our tests.", "With spin–orbit coupling a gap in r²SCAN+rVV10 is usually too narrow, so it needn't be nearer the real one than the gap without."], "structure": {"cell": {"a": 5.44, "b": 5.481, "c": 8.343}, "sites": [["W", "4c", 0, 0.1834, 0.25], ["O", "8g", 0.2485, 0.9797, 0.25], ["F", "8f", 0, 0.2532, 0.0323]], "relaxed_in": "r²SCAN+rVV10", "starting_structure": "a calculated one from the Materials Project"}, "values": {"electron_mass_mₑ": 1.2, "electron_masses_by_direction_mₑ": {"along b": 0.59, "along a": 1.2, "along c": "over 50"}, "electron_mass_within_layers_mₑ": 0.79, "electron_density_of_states_mass_mₑ": 5.3, "effective_density_of_conduction_states_at_300_K_per_cm3": 3.1e+20, "conduction_bottom_at": "near k = (0.14, 0, 0)", "distance_to_the_next_conduction_band_eV": 0.0, "hole_mass_mₑ": 1.7, "hole_masses_by_direction_mₑ": {"along a": 1.1, "along b": 1.2, "along c": "over 50"}, "hole_mass_within_layers_mₑ": 1.1, "hole_density_of_states_mass_mₑ": 5.1, "effective_density_of_valence_states_at_300_K_per_cm3": 2.9e+20, "valence_top_at": "zone-boundary point k = (0, 1, 0)", "distance_to_the_next_valence_band_eV": 0.0}, "ground_state": {"method": "r²SCAN+rVV10", "program": "dft", "energy_above_hull_meV_per_atom": 0, "magnetic_order": "none"}, "notes_on_the_results": {"notes": ["Electrons, whose edge lies at a point near k = (0.14, 0, 0): 0.59 mₑ along b, 1.18 along a and 340 along c, with a harmonic mean of 1.19. Within the layers the mass runs from 0.59 mₑ along b to 1.18 along a, with a harmonic mean of 0.79. Their density-of-states mass, with all bands and valleys, is 5.30 mₑ. At the edge's own wavevector, the next band lies 0.01 eV higher. Among the states within 0.1 eV of the edge, that vertical distance falls to zero.", "Holes, whose edge lies at the zone-boundary point k = (0, 1, 0): 1.06 mₑ along a, 1.20 along b and over 16000 along c, with a harmonic mean of 1.69. Within the layers the mass runs from 1.06 mₑ along a to 1.20 along b, with a harmonic mean of 1.13. Their density-of-states mass, with all bands and valleys, is 5.11 mₑ. Two bands meet at the edge."]}, "run_times": {"this_property": ["r²SCAN+rVV10 single point with band energies, 2 runs (10 atoms, 72 k-points): 6 s (bands at 2 k-points) and 8 s (bands at 86 k-points) on 4 vCPUs.", "r²SCAN+rVV10 single point with band energies, 5 runs (10 atoms, 72 k-points): from 5 s (bands at 250 k-points) to 10 s (bands at 320 k-points) on 16 vCPUs (AMD EPYC), summing to 38 s.", "BoltzTraP2, band interpolation and Boltzmann transport (10 atoms, 7 bands, 719 irreducible k-points): 37 s on 4 vCPUs (AMD EPYC).", "Together these used 14 vCPU-minutes."]}}